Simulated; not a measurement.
{"formula": "BaSn(PO4)2", "space_group": "P-3", "property": "band gap under pressure", "method": {"name": "r²SCAN, from cells of slightly less and more volume with the shape and atoms relaxed, at 0 K", "program": "dft", "known_error": "In our tests of r²SCAN on nine mostly stiff crystals without moments, the gap's dE/d ln V was on average 1.0 eV from the measured one and its dE/dP 7 meV per GPa, though a soft crystal's error per GPa can be many times that."}, "notes": ["The slopes leave out spin–orbit coupling, which can change them.", "The remaining notes are on the crystal's structure and ground state.", "The gap in r²SCAN is typically 20 to 30% too narrow, by our tests."], "structure": {"cell": {"a": 4.916, "c": 7.842}, "sites": [["Ba", "1a", 0, 0, 0], ["Sn", "1b", 0, 0, 0.5], ["P", "2d", "1/3", "2/3", 0.2745], ["O", "2d", "1/3", "2/3", 0.0816], ["O", "6g", 0.0606, 0.3497, 0.3386]], "relaxed_in": "r²SCAN", "starting_structure": "a calculated one from the Alexandria database"}, "values": {"gap_slope_with_pressure_meV_per_GPa": 56.1, "gap_slope_with_log_volume_eV": -3.01, "least_direct_gap_slope_with_log_volume_eV": -3.04, "hydrostatic_bulk_modulus_GPa": 53.6}, "ground_state": {"method": "r²SCAN", "program": "dft", "energy_above_hull_meV_per_atom": 0, "band_gap_eV": 4.81, "band_gap_with_spin_orbit_eV": 4.8, "magnetic_order": "none"}, "notes_on_the_results": {"notes": ["With 2% less and more volume (steps of 0.02 in ln V), and the shape and atoms relaxed, the pressure changes by +1.12 and −1.02 GPa, which is a bulk modulus of 53.6 GPa. Each 1% of volume changes a by 0.31% and c by 0.38%.", "The r²SCAN gap changes by +60 meV when squeezed and by −61 meV when stretched, so dE/d ln V is −3.01 eV and dE/dP is 56.1 meV per GPa.", "The least direct gap changes by +60 meV when squeezed and by −62 meV when stretched, so its dE/d ln V is −3.04 eV and its dE/dP is 56.7 meV per GPa."]}, "run_times": {"this_property": ["r²SCAN relaxation in a fixed cell, 5 runs (12 atoms, 288 k-points): from 7 s (1 step) to 24 s (5 steps) on 16 vCPUs (AMD EPYC), summing to 63 s.", "r²SCAN single point with band energies, 3 runs (12 atoms, 75 k-points, bands at 49 k-points): 12 to 14 s each on 4 vCPUs (AMD EPYC), summing to 39 s.", "Together these used 19 vCPU-minutes."]}}